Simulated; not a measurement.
{"formula": "Ba3Bi2(PO4)4", "space_group": "C2/c", "property": "point defect", "of": {"defect": "Bi vacancy"}, "method": {"name": "r²SCAN supercell at one k-point, searched from several starting structures in PBEsol, corrected for its size, and set against HSE06's band edges", "program": "VASP 6.6.1, with our DFT code for the band edges and the permittivity, and pydefect 0.10.1 for the correction"}, "notes": ["Charges from +3 to −3 were calculated, in a supercell of 100 atoms whose images lie 11.1 Å apart. There, at one mean-value k-point, away from Γ, VASP relaxed 54 defect structures with PBEsol, and then, with r²SCAN, the best at each charge that the defect held. A relaxation stops, often at its first step in the second functional, once it is predicted to gain under 4 meV more in the first or 8 meV in the second, and that gain is counted. One that runs out of steps may have up to 50 meV left. The size correction (after Kumagai and Oba) uses a static permittivity of 9 to 26 by axis.", "The band edges are HSE06's, by our DFT code, 5.5 eV apart. Aligned by the mean electrostatic potential, HSE06's valence-band top lies 0.80 eV below r²SCAN's, and its conduction-band bottom 0.26 eV above r²SCAN's, whose gap is 4.48 eV with the supercell's settings. These values leave out spin–orbit coupling, which narrows the ground state's gap by 0.78 eV. Unless it is said below, a deep level stays put while those edges move, so its depth changes by that edge's shift.", "Only the nearest neighbours are listed, so longer bonds may be left out.", "The remaining notes are on the crystal's structure and ground state.", "With spin–orbit coupling a gap in r²SCAN is usually too narrow, so it needn't be nearer the real one than the gap without."], "caution": "Some of these results are doubtful; see the notes after them.", "values": {"stable_charges": null, "transition_levels": null, "formation_energy_with_fermi_level_at_valence_band_top_eV": null, "formation_energy_with_fermi_level_in_mid_gap_eV": null}, "structure": {"cell": {"a": 20.474, "b": 8.804, "c": 8.739, "beta": 109.99}, "sites": [["Ba", "4e", 0, 0.0548, 0.25], ["Ba", "8f", 0.2166, 0.0622, 0.7744], ["Bi", "8f", 0.0812, 0.4418, 0.6843], ["P", "8f", 0.1112, 0.2127, 0.9876], ["P", "8f", 0.1447, 0.3061, 0.4508], ["O", "8f", 0.0651, 0.319, 0.4031], ["O", "8f", 0.0737, 0.0889, 0.0467], ["O", "8f", 0.0795, 0.3736, -0.0034], ["O", "8f", 0.0949, 0.1934, 0.7987], ["O", "8f", 0.1695, 0.4263, 0.3517], ["O", "8f", 0.1733, 0.358, 0.6347], ["O", "8f", 0.1708, 0.1485, 0.4386], ["O", "8f", 0.1896, 0.2079, 0.0731]], "relaxed_in": "r²SCAN", "starting_structure": "a measured one from the Crystallography Open Database"}, "ground_state": {"method": "r²SCAN", "program": "our DFT code", "energy_above_hull_meV_per_atom": 0, "magnetic_order": "none"}, "notes_on_the_results": {"notes": ["The defect's levels aren't settled, since at a charge of +1 a run didn't finish or didn't settle.", "The study goes on without counting those runs of the defect, so none of the numbers below is settled. As the Fermi level rises through the gap, the defect's charge goes from +3 to +1, then −1, then −2, then −3. (+3/+1) isn't settled: at a charge of +2, its electron might trap itself in so polar a crystal, and no distortion that would trap it was calculated. Whatever that state's energy, the charges +3 and +1 cross 0.34 eV above the valence-band top and 5.19 eV below the conduction-band bottom. The charge of +1 may not be stable at all, since the state at a charge of +2 may lie lower. (+1/−1) isn't settled: at a charge of 0, its hole might trap itself in so polar a crystal, and no distortion that would trap it was calculated. Whatever that state's energy, the charges +1 and −1 cross 0.65 eV above the valence-band top and 4.88 eV below the conduction-band bottom, so the acceptor level is at least that deep. The charge of +1 may not be stable at all, since the state at a charge of 0 may lie lower. (−1/−2) isn't settled: it comes out 1.04 eV above the valence-band top and 4.50 eV below the conduction-band bottom, but would move towards the trapped hole's level by as much as that one is too deep. The crossing (−1/−3) doesn't depend on that, and lies 1.76 eV above the valence-band top. (−2/−3) lies 2.48 eV above the valence-band top and 3.06 eV below the conduction-band bottom: its hole traps itself on a pair of O that were 2.49 Å apart. That comes from the closed shell's own orbital, counted from the band edge, which avoids the self-interaction that spreads such a carrier. This level moves with that edge, so HSE06's shift is no part of its depth.", "At a charge of −3, its 5 nearest O (at first 2.20 to 2.60 Å away) move by 0.1 to 0.4 Å outwards. At a charge of −1, one O atom nearby moves 1.2 Å, and then has 1 O at 1.48 Å and 1 P at 1.66 Å, while one other O atom moves 1.0 Å towards the site. At a charge of +1, one O atom nearby moves 2.2 Å, into the empty site, and then has 2 O at 1.46 Å. At a charge of +3, one O atom nearby moves 2.4 Å, into the empty site, and then has 2 O at 1.43 to 1.49 Å, while 2 other O atoms move 1.2 to 1.3 Å, and 5 atoms have between them formed 3 O–O bonds of 1.43 to 1.56 Å. At a charge of −2 the defect has the trapped hole. It is shared by two O, which close from 2.49 to 2.27 Å and hold 58% and 34% of its orbital.", "Formation energy, not settled: 1.19 eV with the Fermi level in mid-gap (3.98 eV at the valence-band top and −7.11 eV at the conduction-band bottom), under the conditions of growth that favour the defect most, with a chemical potential, counted from the element at 0 K, of −2.34 eV for Bi, in equilibrium with O₂ gas at 1000 K and 1 bar, solid BiPO₄ from the Materials Project and solid Ba₂P₂O₇ from the Materials Project. Under the conditions that favour it least, it costs 2.34 eV more. Where the energy is below zero, the defect would form until it had moved the Fermi level.", "At a charge of −2 the defect can capture an electron from the conduction-band bottom, which frees 3.06 eV. Its luminescence isn't settled, since its levels aren't, so these numbers are only for information. The atoms then move, by 4.8 amu^½ Å in mass-weighted distance, and give 1.50 eV to phonons, so the emission peaks at 1.55 eV. Of that relaxation, 0.37 eV is the correction for the cell's size, mostly for the ions' polarisation beyond it. The motion and its forces are only those within the cell. By the forces that set off that motion, the phonons' mean energy is 70 meV, and so the Huang–Rhys factor is 21. That makes the band 0.76 eV wide at half its height in the cold, and 0.82 eV at 300 K. The two states' parabolas cross 0.40 eV up, which is the classical barrier to capture without light. Any error in HSE06's gap passes into these energies.", "At a charge of +3 and +1 at least one starting structure didn't settle, or rearranged the whole cell, and is left out. At a charge of −1 or above, the vacancy's holes can bond the anions around it in many ways. So further starting structures brought those anions together, or moved one towards the empty site. The most promising new structures, if any, were also relaxed in r²SCAN, and count where it finds them clearly lower. A still lower one isn't ruled out.", "These further numbers aren't settled. States at a charge of +2 and 0 aren't counted, since this method can't put a further, loosely held hole on the same footing as the trapped first one. If they are counted, then by r²SCAN's own states, at +3, +2, +1, 0, −1, −2 and −3, without the trapped one, (+3/+2) lies 0.07 eV inside the valence band, the metastable (0/−1) lies 0.39 eV above the valence-band top and (+2/−1) lies 0.69 eV above the valence-band top. A carrier in a wide orbital is counted from its band edge there, and moves with it from r²SCAN to HSE06. The energy of so spread a hole depends on the cell. At its one k-point, the perfect crystal's highest filled level lies 0.01 eV below the valence-band top.", "The remaining notes are on the crystal's structure and ground state.", "The ground state's band edges weren't searched for again with spin–orbit coupling, so its gap with that may be too wide.", "Without spin–orbit coupling, a wide gap in r²SCAN of an oxide of Bi is typically within about 10% of the measured edge of absorption."], "on_the_method": {"known_error": "This sort of defect wasn't checked systematically, but donors' levels deeper than 0.1 eV were 0.4 eV from measured ones on average, and anion vacancies' 0.6 eV; formation energies were 0.5 eV off for Schottky and Frenkel pairs, nearly all in halides, and a like calculation of neutral oxygen vacancies was 0.8 eV off."}}, "run_times": {"this_property": ["Our DFT code, r²SCAN single point (50 atoms, 16 k-points): 9 s on 16 vCPUs (AMD EPYC).", "Our DFT code, HSE06 single point with band energies (50 atoms, 9 k-points, bands at 2 k-points): 3.1 min on 16 vCPUs (AMD EPYC).", "Our DFT code, r²SCAN single point with band energies (50 atoms, 32 k-points, bands at 4 k-points): 10 s on 16 vCPUs (AMD EPYC).", "Our DFT code, r²SCAN DFPT Γ-point phonons, permittivity and Born charges with their ground state (50 atoms, 16 k-points, further k-points of its own for the field's response): 2.1 min on 16 vCPUs (AMD EPYC).", "pydefect, finite-size charge corrections, 61 runs: 2 to 6 s each on 4 vCPUs, summing to 2.6 min.", "Its runs, timed or not, include those on the perfect crystal, and any on an element, but not those behind its hull of competing phases."]}}